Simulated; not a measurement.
{"material": "Ir on CdS(0001)", "family": "semiconductors under one contact", "design": {"semiconductor": "CdS", "face": "(0001)", "contact": "Ir"}, "name": "Ir on CdS(0001)", "semiconductor": "CdS", "semiconductor_face": "(0001)", "contact": "Ir", "contact_structure": "fcc", "contact_space_group": "Fm-3m", "spin": "none, so any magnetic order is left out", "terminating_element": null, "segregated_element": null, "method": "Periodic cells of alternating semiconductor and contact, each with two interfaces and its own orientation of the contact, which takes the strain. The learned potential PET-MAD chose each cell's endings and arrangement. Our DFT code then relaxed all but the semiconductor's middle in r²SCAN (PAW, 480 eV). A barrier joins r²SCAN's Fermi level to the bulk's HSE06 band edges through the electrostatic potential in that middle, with spin–orbit coupling in the valence edge. It is the named face's, and the interface energy is the mean of that face's and the opposite one's. The interface energy is against the bulk semiconductor and the strained contact, whose strain energy is the learned potential's, at the chemical potentials given, which are in the middle of any range that is left free, and against the pure element for any added atoms. That with no reservoir has each cell at the potentials that favour it least, of those that the two crystals allow. A relaxation has settled once its forces are under 0.12 eV/Å and the next step promises under 0.03 eV, or once they are under 0.35 eV/Å and two steps have gained under 0.03 eV.", "check_against_measurements": {"summary": "The calculated electron barriers were compared with 84 published values, for cleanly laid metals and a few silicides on 16 semiconductors, and their difference between two semiconductors under one contact was 0.42 eV off (root mean square), or 0.38 eV without two partly finished cases. Diamond, SiC, GaN and ZnO were then set aside, as their barriers had been 0.6 to 1.2 eV off in separate checks of changing the contact, and on the other eleven it was 0.30 eV off, against 0.58 eV for predicting none, with barriers that were 0.16 eV too low on average, and nearly 0.4 eV on ZnS, ZnTe and CdTe. The difference between two contacts on one III–V crystal was worse than predicting none, and so was that between two nitrides or other such compounds on Si or Ge. On Ge, counting a later comparison, six of the seven contacts that were calculated under 0.35 eV measure 0.49 to 0.60. The ordered alloys, InAs, GaSb, AlSb, AlP, BP, BAs, BeTe, CdSe, the polar faces of CdS, compound contacts on any of these but Si and Ge, hole barriers, interface energies and the effect of changing the face are unchecked.", "properties": {"electron barrier": {"bar": "missed, with an error in a change of 0.42 eV, against a bar of 0.40 and 1.50 for predicting no change, once two partly finished cases are counted", "least_change_taken_as_resolved": "0.45 eV"}}, "failed": {"a barrier's change between two contacts on one III–V crystal": "an error in a change of 0.22 eV, against a bar of 0.40 and 0.17 for predicting no change", "a barrier's change between two nitrides or other such compounds on Si or Ge": "an error in a change of 0.36 eV, against a bar of 0.40 and 0.26 for predicting no change"}}, "notes": ["on this polar face the barrier is rough, as the potential's slope in the semiconductor's middle is followed in a straight line to the face", "every interface is clean and at 0 K; the search lets the outer 3 to 4 Å of each crystal mix, which for a reactive metal can take up most or all of the contact, as that may be only 11 Å thick", "the search is short and can miss the lowest arrangement, and the barriers have no image lowering or band bending", "the k-mesh is shifted to leave out the zone's centre, so states at a band's very edge aren't sampled; a negative barrier means that the Fermi level lies in the band, and its size is rough", "VASP supplied the band edges' small steps from the k-mesh to the true extrema, and the spin–orbit shift", "the search could add or remove outer atoms, so the element that meets the contact needn't be the one that usually ends this face"], "caution": "Some of these results are doubtful; see the notes after them.", "electron_barrier_eV": -0.62, "hole_barrier_eV": 2.78, "hse06_band_gap_eV": 2.16, "interface_energy_J_per_m2": 1.46, "interface_energy_with_no_reservoir_J_per_m2": 1.89, "values_are": "means over the cells", "cells_without_a_result": 0, "barrier_standard_error_eV": 0.1, "barrier_standard_error_is": "from the 0.14 eV by which such a contact's cells usually scatter", "chemical_potentials_against_the_elements_eV": {"Cd": -0.81, "S": -0.81, "Ir": 0.0}, "cells": [{"contact_face": "(111)", "contact_strains_percent": [0.4, 0.4], "area_angstrom2": 45.2, "formula": "Cd20Ir42S23", "electron_barrier_eV": -0.68, "hole_barrier_eV": 2.84, "interface_energy_J_per_m2": 1.44, "rough_electron_barrier_at_the_opposite_face_eV": 0.81, "k_mesh": [4, 4, 1], "largest_force_eV_per_angstrom": 0.1, "relaxation_settled": true, "thickest_mixed_layer_angstrom": 0.0, "contact_atoms": 42, "contact_atoms_over_3.6_angstrom_from_the_semiconductors": 28, "structure_from_the_learned_potential": {"lattice_angstrom": [[0.0, 7.223, 0.0], [-6.256, -3.612, 0.0], [2.39, 0.656, 37.758]], "species": ["Ir", "Ir", "Ir", "Ir", "Ir", "Ir", "Ir", "Ir", "Ir", "Ir", "Ir", "Ir", "Ir", "Ir", "S", "S", "Cd", "Cd", "S", "S", "S", "Cd", "Cd", "Cd", "S", "S", "S", "Cd", "Cd", "Cd", "S", "S", "S", "Cd", "Cd", "Cd", "S", "S", "S", "Cd", "Cd", "Cd", "S", "S", "S", "Cd", "Cd", "Cd", "S", "S", "S", "Cd", "Cd", "Cd", "S", "S", "S", "Ir", "Ir", "Ir", "Ir", "Ir", "Ir", "Ir", "Ir", "Ir", "Ir", "Ir", "Ir", "Ir", "Ir", "Ir", "Ir", "Ir", "Ir", "Ir", "Ir", "Ir", "Ir", "Ir", "Ir", "Ir", "Ir", "Ir", "Ir"], "cartesian_positions_angstrom": [[-1.063, 1.784, -15.804], [-3.739, 2.32, -15.77], [-0.188, 6.429, -15.77], [-5.529, 0.224, -15.756], [-2.861, -0.284, -15.747], [-4.638, -2.333, -15.742], [-1.956, 4.369, -15.733], [-1.383, 0.223, -13.568], [-4.918, 3.337, -13.565], [-2.245, 2.81, -13.537], [-4.057, 0.757, -13.528], [-3.15, 5.394, -13.528], [-5.807, -1.336, -13.488], [-0.492, 4.905, -13.481], [-1.062, 1.69, -11.881], [-5.232, 1.877, -11.849], [-2.179, 4.313, -11.19], [-4.101, -0.74, -11.178], [0.007, 0.016, -9.054], [-2.084, 3.666, -8.821], [-4.166, -0.035, -8.822], [-4.266, 2.473, -8.084], [-0.014, 2.299, -8.052], [-1.956, -1.101, -8.011], [-6.256, -1.204, -5.5], [-2.085, 6.019, -5.5], [-4.17, 2.408, -5.5], [-4.17, 0.0, -4.666], [0.0, 0.0, -4.666], [-2.085, 3.612, -4.666], [-4.17, 0.0, -2.112], [0.0, 0.0, -2.112], [-2.085, 3.612, -2.112], [-6.256, -1.204, -1.277], [-2.085, 6.019, -1.277], [-4.17, 2.408, -1.277], [-6.256, -1.204, 1.277], [-2.085, 6.019, 1.277], [-4.17, 2.408, 1.277], [-4.17, 0.0, 2.112], [0.0, 0.0, 2.112], [-2.085, 3.612, 2.112], [-4.17, 0.0, 4.666], [0.0, 0.0, 4.666], [-2.085, 3.612, 4.666], [-6.256, -1.204, 5.5], [-2.085, 6.019, 5.5], [-4.17, 2.408, 5.5], [-2.048, 6.0, 8.046], [-0.006, 2.438, 8.097], [-4.203, 2.379, 8.117], [-4.135, -0.04, 8.832], [-2.118, 3.605, 8.847], [-0.012, 0.022, 8.862], [-3.656, -0.484, 11.396], [-2.384, 3.8, 11.43], [-0.291, 0.398, 11.439], [-3.737, 4.993, 12.943], [-1.951, -0.097, 12.949], [-1.001, 4.474, 13.144], [-5.514, 2.917, 13.154], [-0.146, 1.914, 13.164], [-4.673, 0.404, 13.193], [-2.856, 2.44, 13.191], [-4.915, -1.177, 15.337], [-4.035, 3.488, 15.33], [-3.146, 0.885, 15.335], [-5.831, 1.416, 15.352], [-2.247, 5.544, 15.338], [-0.474, 0.358, 15.349], [-1.337, 2.95, 15.361], [-3.448, -0.672, 17.574], [-4.331, 1.918, 17.574], [-6.123, -0.136, 17.565], [-1.65, 1.41, 17.53], [-5.218, -2.716, 17.548], [-0.779, 6.068, 17.556], [-2.553, 3.994, 17.564], [-4.629, 0.384, 19.815], [-5.525, 2.944, 19.77], [-1.064, 4.506, 19.777], [-2.84, 2.445, 19.772], [-0.173, 1.923, 19.818], [-1.952, -0.119, 19.776], [-3.741, 5.016, 19.811]]}, "structure_relaxed_in_r2scan": {"lattice_angstrom": [[0.0, 7.223, 0.0], [-6.256, -3.612, 0.0], [2.387, 0.668, 37.718]], "species": ["Ir", "Ir", "Ir", "Ir", "Ir", "Ir", "Ir", "Ir", "Ir", "Ir", "Ir", "Ir", "Ir", "Ir", "S", "S", "Cd", "Cd", "S", "S", "S", "Cd", "Cd", "Cd", "S", "S", "S", "Cd", "Cd", "Cd", "S", "S", "S", "Cd", "Cd", "Cd", "S", "S", "S", "Cd", "Cd", "Cd", "S", "S", "S", "Cd", "Cd", "Cd", "S", "S", "S", "Cd", "Cd", "Cd", "S", "S", "S", "Ir", "Ir", "Ir", "Ir", "Ir", "Ir", "Ir", "Ir", "Ir", "Ir", "Ir", "Ir", "Ir", "Ir", "Ir", "Ir", "Ir", "Ir", "Ir", "Ir", "Ir", "Ir", "Ir", "Ir", "Ir", "Ir", "Ir", "Ir"], "cartesian_positions_angstrom": [[-1.063, 1.777, -15.799], [-3.728, 2.304, -15.771], [-0.171, 6.426, -15.763], [-5.532, 0.211, -15.758], [-2.851, -0.297, -15.761], [-4.627, -2.347, -15.746], [-1.96, 4.357, -15.728], [-1.386, 0.243, -13.574], [-4.914, 3.344, -13.59], [-2.23, 2.815, -13.539], [-4.052, 0.771, -13.569], [-3.149, 5.407, -13.542], [-5.826, -1.33, -13.515], [-0.475, 4.924, -13.532], [-1.064, 1.687, -11.857], [-5.229, 1.881, -11.87], [-2.196, 4.321, -11.208], [-4.133, -0.744, -11.21], [0.007, 0.01, -9.028], [-2.074, 3.665, -8.822], [-4.17, -0.036, -8.829], [-4.254, 2.463, -8.106], [-0.013, 2.304, -8.064], [-1.976, -1.114, -8.027], [-6.256, -1.204, -5.5], [-2.085, 6.019, -5.5], [-4.17, 2.408, -5.5], [-4.17, 0.0, -4.666], [0.0, 0.0, -4.666], [-2.085, 3.612, -4.666], [-4.17, 0.0, -2.112], [0.0, 0.0, -2.112], [-2.085, 3.612, -2.112], [-6.256, -1.204, -1.277], [-2.085, 6.019, -1.277], [-4.17, 2.408, -1.277], [-6.256, -1.204, 1.277], [-2.085, 6.019, 1.277], [-4.17, 2.408, 1.277], [-4.17, 0.0, 2.112], [0.0, 0.0, 2.112], [-2.085, 3.612, 2.112], [-4.17, 0.0, 4.666], [0.0, 0.0, 4.666], [-2.085, 3.612, 4.666], [-6.256, -1.204, 5.5], [-2.085, 6.019, 5.5], [-4.17, 2.408, 5.5], [-2.066, 6.006, 8.037], [-0.004, 2.435, 8.084], [-4.198, 2.386, 8.099], [-4.144, -0.026, 8.874], [-2.11, 3.61, 8.865], [-0.017, 0.012, 8.872], [-3.646, -0.483, 11.42], [-2.412, 3.804, 11.442], [-0.257, 0.398, 11.43], [-3.74, 4.998, 12.981], [-1.927, -0.097, 12.95], [-1.0, 4.441, 13.14], [-5.511, 2.906, 13.152], [-0.147, 1.9, 13.184], [-4.691, 0.414, 13.186], [-2.836, 2.426, 13.194], [-4.921, -1.187, 15.351], [-4.043, 3.478, 15.335], [-3.136, 0.891, 15.344], [-5.826, 1.42, 15.34], [-2.249, 5.541, 15.34], [-0.49, 0.365, 15.36], [-1.345, 2.95, 15.359], [-3.446, -0.66, 17.549], [-4.334, 1.921, 17.556], [-6.128, -0.136, 17.544], [-1.657, 1.402, 17.53], [-5.226, -2.723, 17.531], [-0.772, 6.052, 17.553], [-2.554, 4.006, 17.543], [-4.637, 0.391, 19.767], [-5.523, 2.958, 19.746], [-1.066, 4.506, 19.755], [-2.838, 2.453, 19.738], [-0.17, 1.939, 19.76], [-1.959, -0.119, 19.76], [-3.749, 5.012, 19.768]]}}, {"contact_face": "(111)", "contact_strains_percent": [2.3, 2.3], "area_angstrom2": 60.2, "formula": "Cd27Ir54S31", "electron_barrier_eV": -0.56, "hole_barrier_eV": 2.72, "interface_energy_J_per_m2": 1.48, "rough_electron_barrier_at_the_opposite_face_eV": 0.5, "k_mesh": [4, 4, 1], "largest_force_eV_per_angstrom": 0.084, "relaxation_settled": true, "thickest_mixed_layer_angstrom": 0.0, "contact_atoms": 54, "contact_atoms_over_3.6_angstrom_from_the_semiconductors": 36, "structure_from_the_learned_potential": {"lattice_angstrom": [[8.341, 0.0, 0.0], [-4.17, 7.223, 0.0], [2.796, -1.483, 37.703]], "species": ["Ir", "Ir", "Ir", "Ir", "Ir", "Ir", "Ir", "Ir", "Ir", "Ir", "Ir", "Ir", "Ir", "Ir", "Ir", "Ir", "Ir", "Ir", "S", "S", "S", "Cd", "Cd", "Cd", "S", "S", "S", "S", "Cd", "Cd", "Cd", "Cd", "S", "S", "S", "S", "Cd", "Cd", "Cd", "Cd", "S", "S", "S", "S", "Cd", "Cd", "Cd", "Cd", "S", "S", "S", "S", "Cd", "Cd", "Cd", "Cd", "S", "S", "S", "S", "Cd", "Cd", "Cd", "Cd", "S", "S", "S", "S", "Cd", "Cd", "Cd", "Cd", "S", "S", "S", "S", "Ir", "Ir", "Ir", "Ir", "Ir", "Ir", "Ir", "Ir", "Ir", "Ir", "Ir", "Ir", "Ir", "Ir", "Ir", "Ir", "Ir", "Ir", "Ir", "Ir", "Ir", "Ir", "Ir", "Ir", "Ir", "Ir", "Ir", "Ir", "Ir", "Ir", "Ir", "Ir", "Ir", "Ir", "Ir", "Ir"], "cartesian_positions_angstrom": [[1.379, 6.323, -15.877], [-1.384, 6.322, -15.876], [5.582, 3.912, -15.845], [2.752, 3.912, -15.856], [4.166, 6.33, -15.846], [4.167, 1.435, -15.812], [1.362, 1.508, -15.786], [6.965, 1.506, -15.795], [-0.005, 3.892, -15.786], [4.165, 4.7, -13.682], [-2.818, 7.108, -13.653], [2.81, 7.109, -13.662], [2.783, 2.299, -13.627], [5.546, 2.302, -13.637], [1.413, 4.699, -13.632], [-1.422, 4.703, -13.632], [-0.002, 2.322, -13.472], [-0.004, 7.141, -13.48], [1.547, 6.281, -11.97], [-1.547, 6.284, -11.966], [4.165, 3.175, -11.946], [-0.007, 0.463, -11.286], [1.474, 3.21, -11.239], [-1.487, 3.205, -11.243], [4.162, 0.055, -9.019], [4.163, 7.188, -8.877], [2.046, 3.618, -8.861], [-2.061, 3.617, -8.865], [-1.964, 6.084, -8.062], [1.946, 6.084, -8.062], [4.163, 2.346, -8.061], [-0.008, 2.371, -7.988], [2.085, 6.019, -5.5], [4.17, 2.408, -5.5], [-2.085, 6.019, -5.5], [0.0, 2.408, -5.5], [0.0, 0.0, -4.666], [-2.085, 3.612, -4.666], [4.17, 0.0, -4.666], [2.085, 3.612, -4.666], [0.0, 0.0, -2.112], [-2.085, 3.612, -2.112], [4.17, 0.0, -2.112], [2.085, 3.612, -2.112], [2.085, 6.019, -1.277], [4.17, 2.408, -1.277], [-2.085, 6.019, -1.277], [0.0, 2.408, -1.277], [2.085, 6.019, 1.277], [4.17, 2.408, 1.277], [-2.085, 6.019, 1.277], [0.0, 2.408, 1.277], [0.0, 0.0, 2.112], [-2.085, 3.612, 2.112], [4.17, 0.0, 2.112], [2.085, 3.612, 2.112], [0.0, 0.0, 4.666], [-2.085, 3.612, 4.666], [4.17, 0.0, 4.666], [2.085, 3.612, 4.666], [2.085, 6.019, 5.5], [4.17, 2.408, 5.5], [-2.085, 6.019, 5.5], [0.0, 2.408, 5.5], [0.003, 2.404, 8.02], [4.176, 2.414, 8.11], [2.098, 6.012, 8.11], [-2.094, 6.01, 8.11], [2.071, 3.597, 8.836], [-2.065, 3.597, 8.845], [0.002, 0.017, 8.847], [4.17, -0.006, 8.864], [0.013, 0.533, 11.407], [1.654, 3.365, 11.405], [-1.618, 3.365, 11.414], [4.188, 0.009, 11.468], [1.477, 1.579, 12.892], [6.905, 1.581, 12.902], [0.023, 4.099, 12.902], [-1.379, 6.426, 13.104], [1.416, 6.428, 13.106], [4.188, 1.624, 13.106], [4.186, 6.341, 13.149], [2.881, 4.074, 13.144], [5.495, 4.071, 13.154], [1.394, 0.025, 15.246], [-1.37, 4.811, 15.258], [1.399, 4.815, 15.259], [6.972, 0.022, 15.261], [2.78, 2.423, 15.252], [5.59, 2.419, 15.251], [0.012, 2.42, 15.274], [4.181, 4.829, 15.357], [4.191, 0.012, 15.32], [-1.371, 3.221, 17.474], [-2.762, 5.636, 17.508], [4.177, 3.211, 17.507], [0.016, 0.82, 17.459], [2.784, 5.637, 17.531], [1.4, 3.218, 17.455], [5.576, 0.816, 17.443], [0.016, 5.624, 17.438], [2.788, 0.821, 17.427], [5.585, 4.009, 19.677], [4.2, 6.462, 19.695], [2.782, 4.003, 19.69], [6.962, 1.606, 19.682], [1.377, 6.455, 19.712], [0.012, 4.019, 19.691], [4.185, 1.604, 19.689], [-1.366, 6.459, 19.638], [1.4, 1.616, 19.684]]}, "structure_relaxed_in_r2scan": {"lattice_angstrom": [[8.341, 0.0, 0.0], [-4.17, 7.223, 0.0], [2.792, -1.482, 37.677]], "species": ["Ir", "Ir", "Ir", "Ir", "Ir", "Ir", "Ir", "Ir", "Ir", "Ir", "Ir", "Ir", "Ir", "Ir", "Ir", "Ir", "Ir", "Ir", "S", "S", "S", "Cd", "Cd", "Cd", "S", "S", "S", "S", "Cd", "Cd", "Cd", "Cd", "S", "S", "S", "S", "Cd", "Cd", "Cd", "Cd", "S", "S", "S", "S", "Cd", "Cd", "Cd", "Cd", "S", "S", "S", "S", "Cd", "Cd", "Cd", "Cd", "S", "S", "S", "S", "Cd", "Cd", "Cd", "Cd", "S", "S", "S", "S", "Cd", "Cd", "Cd", "Cd", "S", "S", "S", "S", "Ir", "Ir", "Ir", "Ir", "Ir", "Ir", "Ir", "Ir", "Ir", "Ir", "Ir", "Ir", "Ir", "Ir", "Ir", "Ir", "Ir", "Ir", "Ir", "Ir", "Ir", "Ir", "Ir", "Ir", "Ir", "Ir", "Ir", "Ir", "Ir", "Ir", "Ir", "Ir", "Ir", "Ir", "Ir", "Ir"], "cartesian_positions_angstrom": [[1.377, 6.322, -15.844], [-1.383, 6.318, -15.85], [5.566, 3.903, -15.835], [2.757, 3.9, -15.841], [4.169, 6.333, -15.828], [4.172, 1.453, -15.813], [1.375, 1.505, -15.782], [6.95, 1.498, -15.783], [-0.009, 3.904, -15.777], [4.162, 4.713, -13.677], [-2.807, 7.114, -13.64], [2.814, 7.118, -13.644], [2.785, 2.305, -13.628], [5.539, 2.298, -13.616], [1.401, 4.704, -13.624], [-1.409, 4.713, -13.616], [-0.016, 2.328, -13.51], [-0.002, 7.124, -13.493], [1.537, 6.298, -11.951], [-1.53, 6.303, -11.947], [4.159, 3.168, -11.951], [-0.003, 0.479, -11.308], [1.459, 3.21, -11.268], [-1.483, 3.206, -11.262], [4.166, 0.066, -8.994], [4.167, 7.197, -8.88], [2.041, 3.62, -8.871], [-2.053, 3.622, -8.864], [-1.973, 6.088, -8.084], [1.961, 6.085, -8.084], [4.162, 2.372, -8.086], [-0.007, 2.375, -7.997], [2.085, 6.019, -5.5], [4.17, 2.408, -5.5], [-2.085, 6.019, -5.5], [0.0, 2.408, -5.5], [0.0, 0.0, -4.666], [-2.085, 3.612, -4.666], [4.17, 0.0, -4.666], [2.085, 3.612, -4.666], [0.0, 0.0, -2.112], [-2.085, 3.612, -2.112], [4.17, 0.0, -2.112], [2.085, 3.612, -2.112], [2.085, 6.019, -1.277], [4.17, 2.408, -1.277], [-2.085, 6.019, -1.277], [0.0, 2.408, -1.277], [2.085, 6.019, 1.277], [4.17, 2.408, 1.277], [-2.085, 6.019, 1.277], [0.0, 2.408, 1.277], [0.0, 0.0, 2.112], [-2.085, 3.612, 2.112], [4.17, 0.0, 2.112], [2.085, 3.612, 2.112], [0.0, 0.0, 4.666], [-2.085, 3.612, 4.666], [4.17, 0.0, 4.666], [2.085, 3.612, 4.666], [2.085, 6.019, 5.5], [4.17, 2.408, 5.5], [-2.085, 6.019, 5.5], [0.0, 2.408, 5.5], [0.006, 2.407, 8.015], [4.181, 2.417, 8.084], [2.111, 6.007, 8.085], [-2.09, 6.01, 8.084], [2.08, 3.596, 8.86], [-2.061, 3.6, 8.865], [0.012, 0.018, 8.865], [4.184, -0.008, 8.848], [0.006, 0.532, 11.424], [1.648, 3.354, 11.422], [-1.614, 3.366, 11.428], [4.178, 0.012, 11.408], [1.45, 1.582, 12.939], [6.893, 1.584, 12.939], [0.021, 4.099, 12.945], [-1.363, 6.44, 13.107], [1.378, 6.444, 13.106], [4.175, 1.598, 13.111], [4.175, 6.334, 13.141], [2.876, 4.074, 13.132], [5.484, 4.074, 13.14], [1.411, 0.03, 15.256], [-1.363, 4.823, 15.26], [1.379, 4.836, 15.268], [6.948, 0.028, 15.269], [2.783, 2.4, 15.266], [5.584, 2.411, 15.256], [0.009, 2.418, 15.272], [4.18, 4.831, 15.327], [4.189, 0.012, 15.335], [-1.372, 3.219, 17.461], [-2.769, 5.629, 17.493], [4.175, 3.216, 17.493], [0.022, 0.822, 17.455], [2.783, 5.636, 17.506], [1.4, 3.212, 17.454], [5.59, 0.831, 17.452], [0.013, 5.603, 17.453], [2.777, 0.823, 17.45], [5.58, 4.015, 19.662], [4.187, 6.454, 19.675], [2.783, 4.014, 19.671], [6.957, 1.61, 19.68], [1.38, 6.452, 19.686], [0.006, 4.023, 19.683], [4.178, 1.614, 19.677], [-1.372, 6.448, 19.635], [1.407, 1.611, 19.681]]}}], "notes_on_the_results": {"notes": ["in cells 1 and 2 the two interfaces together are rich in the semiconductor's anions, as the search could choose among a face's endings and add atoms; a real contact with fewer to draw on could have another barrier", "at electron barriers under 0.18 eV the Fermi level is inside r²SCAN's own conduction band, whose electrons may hold the barrier up", "the search could add or remove atoms at the chemical potentials given, as if from a reservoir, and the interface energy includes what that gained; had the two crystals been their only source, with pure elements left over, the same cells would give 1.89 J/m², or less if those elements reacted in turn", "the calculated gap is 0.2 to 0.4 eV narrower than the measured one"]}, "run_times": ["structure search with the learned potential PET-MAD, 2 runs (85 to 112 atoms): 428 to 482 s each on 16 vCPUs (Intel Xeon).", "r²SCAN relaxation in our DFT code, 2 runs (85 to 112 atoms): 76 to 151 s each on 16 vCPUs (AMD EPYC).", "r²SCAN single point in our DFT code (85 atoms): 257 s on 16 vCPUs (Intel Xeon).", "r²SCAN single point in our DFT code (112 atoms): 188 s on 16 vCPUs (AMD EPYC)."]}